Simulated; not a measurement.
{"formula": "La2Rh4CuGa3", "space_group": "P-4m2", "property": "plasma frequency and Fermi velocity", "method": {"name": "r²SCAN", "program": "The DFT code and BoltzTraP2 26.3.1", "known_error": "In our tests on 28 metals, its plasma frequencies missed the measured ones by 13% in the median and were mostly too high, most of all in the magnets Fe and FeSn, at 1.7 and 2.6 times the measured."}, "notes": ["BoltzTraP2 interpolated the bands from 680 irreducible k-points. The sums over the Fermi surface are at 300 K, without spin–orbit coupling. The plasma frequency is Drude's, unscreened. All electrons are taken to have one mean free path λ, which isn't calculated. Correlations that make electrons heavier are left out."], "values": {"plasma_frequency_eV": 3.05, "rms_fermi_velocity_1e5_m_per_s": 3.75, "resistivity_times_mean_free_path_1e-16_ohm_m2": 21.4, "lowest_plasma_frequency_eV": 2.01, "highest_plasma_frequency_eV": 3.45, "resistivity_times_mean_free_path_along_best_axis_1e-16_ohm_m2": 16.8, "resistivity_times_mean_free_path_along_worst_axis_1e-16_ohm_m2": 47.2}, "structure": {"cell": {"a": 4.279, "c": 10.112}, "sites": [["La", "2g", 0, 0.5, 0.2473], ["Rh", "1a", 0, 0, 0], ["Rh", "1b", 0.5, 0.5, 0], ["Rh", "2g", 0, 0.5, 0.6316], ["Cu", "1c", 0.5, 0.5, 0.5], ["Ga", "1d", 0, 0, 0.5], ["Ga", "2g", 0, 0.5, 0.8775]], "relaxed_in": "r²SCAN", "starting_structure": "a calculated one from the Alexandria database"}, "ground_state": {"method": "r²SCAN", "program": "dft", "energy_above_hull_meV_per_atom": 41, "magnetic_order": "none"}, "notes_on_the_results": {"notes": ["The plasma frequency is 3.45 eV in the ab plane and 2.01 along c, with a root mean square of 3.05. On their own k-mesh, these sums have 0.47 states per eV and atom at the Fermi level.", "The resistivity times λ is 16.8 × 10⁻¹⁶ Ω m² in the ab plane and 47.2 along c, with a harmonic mean of 21.4."]}, "run_times": {"this_property": ["r²SCAN single point with band energies (10 atoms, 256 k-points, bands at 50 k-points): 38 s on 4 vCPUs (AMD EPYC).", "r²SCAN single point with band energies, 6 runs (10 atoms, 256 k-points): from 15 s (bands at 126 k-points) to 35 s (bands at 320 k-points) on 16 vCPUs (AMD EPYC), summing to 2.8 min.", "BoltzTraP2, band interpolation and Boltzmann transport, 4 runs (10 atoms, 9 bands): from 3 s (50 irreducible k-points) to 5 s (680 irreducible k-points) on 4 vCPUs (AMD EPYC), summing to 14 s.", "Together these used 47 vCPU-minutes."]}}